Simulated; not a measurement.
{"formula": "BiNbO4", "space_group": "P-1", "property": "Raman spectrum", "method": {"name": "harmonic modes at Γ, from force constants, Born charges and Raman tensors by perturbation theory in r²SCAN, with Placzek's formula for a powder's areas at 532 nm and 300 K, off resonance", "program": "The DFT code, with our own scripts for the modes, their symmetries and their areas", "known_error": "In our tests on 40 insulators, half of 110 measured Raman lines were met within 1.4%, and nine in ten within 7%; the line of largest area was the one that is measured strongest in 8 of 10 crystals (whose spectra we took from memory), and no efficiency was set against a measured one."}, "notes": ["Strongest means of largest area. Widths aren't calculated, and a narrow line may stand taller.", "Only a few kinds of bond are examined in naming a mode's motion, so it may also stretch others.", "The vibrations are calculated without spin–orbit coupling, which can shift them with such heavy atoms.", "The remaining notes are on the crystal's structure and ground state.", "A real form can lie above another if it is made at high pressure or temperature. DFT can also misrank two forms, as r²SCAN puts rutile above anatase, and hcp Co above bcc.", "With spin–orbit coupling a gap in r²SCAN is usually too narrow, so it needn't be nearer the real one than the gap without."], "caution": "The crystal's structure or ground state is in some doubt; see the notes after the results.", "values": {"lines_allowed_by_symmetry": 36, "strongest_line_cm-1": 686, "strongest_line_percent_of_area": 15, "strongest_line_efficiency_1e-9_per_cm_per_sr": 940, "total_efficiency_1e-9_per_cm_per_sr": 6400, "lines": [{"frequency_cm-1": 48, "symmetry": "Ag", "area_percent_of_strongest": null, "kinetic_energy_and_motion": "Bi 88%"}, {"frequency_cm-1": 53, "symmetry": "Ag", "area_percent_of_strongest": 18, "kinetic_energy_and_motion": "Bi 72%, Nb 20%"}, {"frequency_cm-1": 66, "symmetry": "Ag", "area_percent_of_strongest": 24, "kinetic_energy_and_motion": "Bi 94%"}, {"frequency_cm-1": 72, "symmetry": "Ag", "area_percent_of_strongest": 9, "kinetic_energy_and_motion": "Bi 88%"}, {"frequency_cm-1": 94, "symmetry": "Ag", "area_percent_of_strongest": 30, "kinetic_energy_and_motion": "Bi 71%, O 16%"}, {"frequency_cm-1": 105, "symmetry": "Ag", "area_percent_of_strongest": 52, "kinetic_energy_and_motion": "Bi 83%"}, {"frequency_cm-1": 120, "symmetry": "Ag", "area_percent_of_strongest": 31, "kinetic_energy_and_motion": "O 45%, Nb 41%"}, {"frequency_cm-1": 136, "symmetry": "Ag", "area_percent_of_strongest": 37, "kinetic_energy_and_motion": "O 74%, Nb 22%"}, {"frequency_cm-1": 143, "symmetry": "Ag", "area_percent_of_strongest": 5, "kinetic_energy_and_motion": "O 50%, Nb 43%"}, {"frequency_cm-1": 156, "symmetry": "Ag", "area_percent_of_strongest": 10, "kinetic_energy_and_motion": "O 58%, Nb 33%"}, {"frequency_cm-1": 162, "symmetry": "Ag", "area_percent_of_strongest": 8, "kinetic_energy_and_motion": "O 54%, Nb 36%"}, {"frequency_cm-1": 175, "symmetry": "Ag", "area_percent_of_strongest": 7, "kinetic_energy_and_motion": "O 41%, Nb 37%, Bi 22%"}, {"frequency_cm-1": 186, "symmetry": "Ag", "area_percent_of_strongest": 4, "kinetic_energy_and_motion": "O 66%, Nb 28%"}, {"frequency_cm-1": 214, "symmetry": "Ag", "area_percent_of_strongest": 4, "kinetic_energy_and_motion": "Nb 52%, O 47%"}, {"frequency_cm-1": 233, "symmetry": "Ag", "area_percent_of_strongest": 7, "kinetic_energy_and_motion": "O 71%, Nb 24%"}, {"frequency_cm-1": 266, "symmetry": "Ag", "area_percent_of_strongest": 12, "kinetic_energy_and_motion": "O 72%, Nb 23%"}, {"frequency_cm-1": 277, "symmetry": "Ag", "area_percent_of_strongest": 4, "kinetic_energy_and_motion": "O 87%"}, {"frequency_cm-1": 289, "symmetry": "Ag", "area_percent_of_strongest": 31, "kinetic_energy_and_motion": "O 88%"}, {"frequency_cm-1": 305, "symmetry": "Ag", "area_percent_of_strongest": 13, "kinetic_energy_and_motion": "O 85%"}, {"frequency_cm-1": 322, "symmetry": "Ag", "area_percent_of_strongest": 27, "kinetic_energy_and_motion": "O 75%, Nb 24%"}, {"frequency_cm-1": 330, "symmetry": "Ag", "area_percent_of_strongest": 6, "kinetic_energy_and_motion": "O 89%"}, {"frequency_cm-1": 354, "symmetry": "Ag", "area_percent_of_strongest": 15, "kinetic_energy_and_motion": "O 93%"}, {"frequency_cm-1": 357, "symmetry": "Ag", "area_percent_of_strongest": 36, "kinetic_energy_and_motion": "O 67%, Nb 31%"}, {"frequency_cm-1": 377, "symmetry": "Ag", "area_percent_of_strongest": 20, "kinetic_energy_and_motion": "O 87%"}, {"frequency_cm-1": 388, "symmetry": "Ag", "area_percent_of_strongest": 9, "kinetic_energy_and_motion": "O 80%, Nb 19%"}, {"frequency_cm-1": 418, "symmetry": "Ag", "area_percent_of_strongest": 21, "kinetic_energy_and_motion": "O 88%"}, {"frequency_cm-1": 435, "symmetry": "Ag", "area_percent_of_strongest": 11, "kinetic_energy_and_motion": "O 93%"}, {"frequency_cm-1": 448, "symmetry": "Ag", "area_percent_of_strongest": 15, "kinetic_energy_and_motion": "O 99%"}, {"frequency_cm-1": 481, "symmetry": "Ag", "area_percent_of_strongest": 6, "kinetic_energy_and_motion": "O 94%; stretches Nb–O"}, {"frequency_cm-1": 524, "symmetry": "Ag", "area_percent_of_strongest": 19, "kinetic_energy_and_motion": "O 94%; stretches Nb–O"}, {"frequency_cm-1": 576, "symmetry": "Ag", "area_percent_of_strongest": 9, "kinetic_energy_and_motion": "O 97%"}, {"frequency_cm-1": 590, "symmetry": "Ag", "area_percent_of_strongest": 15, "kinetic_energy_and_motion": "O 93%; stretches Nb–O"}, {"frequency_cm-1": 613, "symmetry": "Ag", "area_percent_of_strongest": 57, "kinetic_energy_and_motion": "O 92%; stretches Nb–O"}, {"frequency_cm-1": 686, "symmetry": "Ag", "area_percent_of_strongest": 100, "kinetic_energy_and_motion": "O 94%; stretches Nb–O"}, {"frequency_cm-1": 704, "symmetry": "Ag", "area_percent_of_strongest": 4, "kinetic_energy_and_motion": "O 84%, Nb 16%; stretches Nb–O"}, {"frequency_cm-1": 885, "symmetry": "Ag", "area_percent_of_strongest": 3, "kinetic_energy_and_motion": "O 97%; stretches Nb–O"}], "optical_modes_by_where_symmetry_allows_them": {"Raman": "36Ag", "infrared": "33Au"}, "mean_electronic_permittivity": 5.74}, "structure": {"cell": {"a": 5.543, "b": 7.651, "c": 7.973, "alpha": 77.79, "beta": 89.74, "gamma": 92.86}, "sites": [["Bi", "2i", 0.2169, 0.1667, 0.1264], ["Bi", "2i", 0.2651, 0.1219, 0.6282], ["Nb", "2i", 0.255, 0.6747, 0.1779], ["Nb", "2i", 0.2768, 0.6554, 0.6783], ["O", "2i", 0.0386, 0.8442, 0.6472], ["O", "2i", 0.0626, 0.4534, 0.7177], ["O", "2i", 0.0586, 0.894, 0.1765], ["O", "2i", 0.2011, 0.6704, 0.9515], ["O", "2i", 0.3434, 0.6808, 0.4472], ["O", "2i", 0.4209, 0.448, 0.2286], ["O", "2i", 0.4599, 0.1701, 0.8612], ["O", "2i", 0.4943, 0.104, 0.3219]], "relaxed_in": "r²SCAN", "starting_structure": "a measured one from the Crystallography Open Database"}, "ground_state": {"method": "r²SCAN", "program": "dft", "energy_above_hull_meV_per_atom": 8, "magnetic_order": "none"}, "notes_on_the_results": {"notes": ["Its lines under 50 cm⁻¹ aren't counted among the strongest, in the shares or in the efficiencies. They lie close to the laser's own line, and their areas go nearly as the inverse square of an unsure frequency. As calculated, and in percent of the strongest line above 50 cm⁻¹, the area is 9 at 48 cm⁻¹.", "In the vibration at 686 cm⁻¹, with the largest move of an atom taken as 0.1 Å, the first-order changes of length include −0.07 to +0.11 Å for Nb–O (1.84 to 2.18 Å long, and changing most at 1.84) and −0.06 to 0.00 Å for Bi–O (2.18 to 2.57 Å long, and changing most at 2.27).", "For the three strongest lines above 50 cm⁻¹, the sites with at least 15% of the kinetic energy are: O4 (26%), O1 (20%) and O7 (15%) in the Ag line at 686 cm⁻¹; O5 (31%) and O4 (21%) in the Ag line at 613 cm⁻¹; Bi1 (49%) and Bi2 (34%) in the Ag line at 105 cm⁻¹. An element's sites are numbered in the structure's order.", "A separate calculation of its harmonic spectrum, by frozen waves, found no imaginary mode at its own wavevectors.", "The remaining notes are on the crystal's structure and ground state.", "The crystal lies 8 meV per atom above another structure of this formula, a measured one (COD 1532718) in space group Pnna.", "Without spin–orbit coupling, a wide gap in r²SCAN of an oxide of Bi is typically within about 10% of the measured edge of absorption."]}, "run_times": {"this_property": ["r²SCAN DFPT Γ-point phonons, permittivity and Born charges with their ground state (24 atoms, 30 k-points, further k-points of its own for the field's response): 92 s on 16 vCPUs (AMD EPYC).", "r²SCAN DFPT Raman tensors and χ⁽²⁾ with their ground state (24 atoms, 12 k-points, 36-point k-mesh for the density and further k-points of its own for the field's response): 5.2 min on 16 vCPUs (AMD EPYC).", "Together these used 1.8 vCPU-hours."]}}